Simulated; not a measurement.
{"formula": "ZnNiTiO4", "space_group": "Imma", "property": "Bader charges", "method": {"name": "r²SCAN+U (U = 2.4 eV on Ni and 1.4 eV on Ti), with Bader's analysis of the density", "program": "our DFT code", "known_error": "In our tests on over 100 crystals, our DFT code's and VASP's mean charges of an element differed by 0.01 e in the median, and by about 0.3 e at most, in perchlorates, where our DFT code's match a calculation with all the electrons."}, "notes": ["A Bader charge is not an oxidation state: in a salt it's usually smaller, and in an alloy it also counts how the atoms share the space.", "Our own script averages the atoms' charges, and gives any maximum of the density on a bond between two like atoms of a non-metal or metalloid to those atoms.", "The remaining notes are on the crystal's structure and ground state.", "In our tests on oxides of divalent Mn or Ni, the gap in r²SCAN with a U was mostly too narrow, by up to 1.8 eV.", "r²SCAN+U can choose the wrong magnetic order, or give one to a crystal that really has none."], "structure": {"cell": {"a": 5.895, "b": 5.98, "c": 8.424}, "sites": [["Zn", "4e", 0, 0.25, 0.6353], ["Ni", "4c", 0.25, 0.25, 0.25], ["Ti", "4a", 0, 0, 0], ["O", "8h", 0, 0.0142, 0.2296], ["O", "8i", 0.224, 0.25, 0.0005]], "relaxed_in": "r²SCAN+U (U = 2.4 eV on Ni and 1.4 eV on Ti)", "starting_structure": "a calculated one from the Alexandria database"}, "values": {"mean_charges_e": {"Zn": 1.36, "Ni": 1.32, "Ti": 2.38, "O": -1.26}, "mean_basin_volumes_Å3": {"Zn": 10.7, "Ni": 8.6, "Ti": 6.8, "O": 12.0}}, "ground_state": {"method": "r²SCAN+U", "program": "our DFT code", "energy_above_hull_meV_per_atom": 18, "magnetic_order": "antiferromagnetic"}, "notes_on_the_results": {"notes": ["The remaining notes are on the crystal's structure and ground state.", "The crystal lies 18 meV per atom above another structure of this formula, one built by analogy with a form of ZnNiGeO₄, in space group P4_122."]}, "run_times": {"this_property": ["Our DFT code, r²SCAN+U single point with Bader charges (28 atoms, 150 k-points, spin-polarised): 42 s on 16 vCPUs (AMD EPYC)."]}}